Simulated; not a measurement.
{"material": "amorphous SiO₂/largely crystalline HfO₂ with an oxide layer of 75% Mg and 25% Sc", "family": "dipole layers between amorphous silica and largely crystalline hafnia", "design": {"dopant": "Mg", "codopant": "Sc", "share": 25}, "added_cations_1e14_per_cm2": {"Mg": 5.44, "Sc": 1.81}, "method": "Learned potentials made this structure. NEP89 quenched the two films, and PET-MAD relaxed them, and then, with every mass set to 25 u, melted the middle of the stack at 5000 K, held it at 3200 K for 4.5 ps, cooled it to 1400 K in 9 ps and then to 100 K, and relaxed it. r²SCAN at 500 eV (PAW, Γ point, dipole correction) then relaxed it for up to 12 steps, towards 0.12 eV/Å. Atoms tagged 0 stayed where the potentials put them, and those tagged 2 moved as one body. The undoped stacks' and crystalline oxides' values were calculated beforehand in the DFT code, with the same PAW files. A threshold shift is the vacuum step of a blank, which is the same stack with a layer of HfO₂, less this stack's.", "check_against_measurements": "This method missed its check: for six elements, differences between mean shifts were 0.32 V off, where 0.25 was allowed and predicting no change gives 0.44. That supports a large change's direction, and not its size. The other quantities are unchecked. Measured with Sc alone, in other stacks: −0.05 V for a whole film of its oxide, with fixed charge taken out (Adachi et al., ECS Transactions 11(4), 157, 2007).", "limits": "There is no silicon channel, gate metal or fixed charge, and the layer was put at the interface by hand. The potentials have no explicit long-range electrostatics. PET-MAD's energies favour large dipoles more than r²SCAN's do, so it probably exaggerates differences between layers. The slab's free faces can set its gap. The melt's height is fixed by an assumed volume for each oxide, which the added thickness mostly repeats.", "note": "This is one small glass. Its step scatters from glass to glass by 0.6 to 1.2 V, depending on the layer, so only the mean of many is a prediction. A state's shares are as the DFT code divides it among the atoms, and another division would give other shares.", "zero_of_the_shifts": "The blank only adds HfO₂ to HfO₂, which should shift nothing, yet its vacuum step lies 0.26 ± 0.05 V from that of the stack with no layer, for an unknown cause. So the zero of these shifts is unsure by about that much, and those from the blank were mostly more negative than the measured ones.", "threshold_shift_of_all_cells_V": {"mean": -0.385, "standard_error": 0.079, "cells": 128, "mean_from_the_stack_with_no_layer": -0.121}, "r2SCAN": {"vacuum_step_hafnia_less_silica_eV": -1.923, "slab_gap_eV": 3.78, "highest_filled_state_shares": {"O": 0.95, "Si": 0.04, "Hf": 0.0, "Mg": 0.02, "Sc": 0.0}, "lowest_empty_state_shares": {"O": 0.39, "Si": 0.0, "Hf": 0.6, "Mg": 0.01, "Sc": 0.0}, "threshold_shift_V": 0.305, "largest_force_left_eV_per_angstrom": 0.096, "dopants": {"Mg": {"effective_coordination_number": 4.23, "oxygen_bond_angstrom": 2.035, "share_of_its_oxygens_on_Si": 0.46, "share_of_its_oxygens_on_Hf": 0.71}, "Sc": {"effective_coordination_number": 4.42, "oxygen_bond_angstrom": 2.028, "share_of_its_oxygens_on_Si": 0.6, "share_of_its_oxygens_on_Hf": 0.6}}, "Si_O_Si_bridges": 39, "oxygens_on_one_Si": 18, "O_O_bonds": 0}, "structure_from_the_learned_potentials": {"cell_angstrom": [10.5, 10.5, 28.0], "elements": "O O O O Si O Si O O O O O Si O O Si Si Si O Si Si O O O Si O Si O O Si O O O Si O O O O O Si Si O O Si O O O O O Si Si O O O O O O Si Si O Si O O O Si Si O O Si O O Si O O Hf Hf O O O O O O O O O Hf Hf O Hf O Hf Hf Hf Hf O O Hf O Hf O O O O O O O O Hf Hf O Hf Hf Hf O O O Hf O O O O O O Hf O Hf O O O O O O Hf Hf O O O Hf O O O O Hf Hf Mg O Sc Sc Mg O O Mg O O Mg O Mg O O O Mg", "tags": "10110000110111101011100100001110110111110001000101110100000011100101001011211212112221121211122221221211121222221122222121121111121221211112221211111111111111111", "positions_angstrom": [[8.084, 8.548, 12.253], [8.443, 6.073, 7.676], [7.435, 5.992, 12.085], [4.271, 8.947, 9.072], [9.724, 2.888, 8.157], [2.887, 0.908, 7.861], [4.263, 3.494, 6.829], [10.034, 6.24, 5.666], [0.765, 9.271, 9.969], [7.987, 0.951, 11.661], [4.219, 4.968, 6.162], [9.459, 6.459, 10.249], [3.556, 1.774, 9.073], [5.194, 6.762, 10.271], [10.028, 0.627, 13.52], [7.697, 0.242, 5.687], [2.88, 1.206, 11.812], [8.454, 5.959, 6.042], [8.173, 3.473, 11.823], [0.284, 1.941, 12.952], [4.885, 3.164, 12.941], [3.634, 6.554, 8.024], [2.22, 6.694, 5.86], [10.35, 2.198, 11.434], [1.938, 1.7, 6.775], [7.77, 4.581, 5.452], [6.352, 8.117, 5.946], [4.83, 7.526, 5.802], [7.482, 4.768, 9.726], [5.184, 9.901, 10.003], [8.115, 5.095, 15.025], [3.028, 2.708, 6.073], [8.917, 8.823, 8.836], [8.864, 5.475, 9.121], [8.655, 2.882, 6.969], [8.931, 2.082, 9.365], [9.403, 7.065, 16.587], [5.616, 4.039, 11.737], [2.585, 1.907, 10.37], [8.803, 2.134, 10.973], [7.491, 9.409, 8.33], [9.236, 10.458, 5.243], [0.541, 7.594, 7.76], [1.773, 8.718, 11.112], [6.641, 9.567, 5.214], [3.904, 3.24, 8.421], [10.012, 4.357, 8.792], [6.756, 9.748, 9.685], [6.643, 8.289, 7.529], [3.98, 7.355, 9.438], [7.073, 4.629, 11.294], [2.647, 7.535, 10.437], [7.672, 0.173, 7.321], [0.772, 8.142, 12.311], [0.144, 10.117, 7.528], [0.609, 8.67, 5.359], [5.844, 3.1, 6.658], [0.024, 8.908, 8.608], [0.727, 7.261, 6.16], [7.322, 1.73, 5.134], [9.472, 5.868, 15.462], [1.874, 1.788, 12.929], [3.684, 4.016, 13.627], [1.306, 0.767, 5.603], [0.179, 10.134, 5.898], [5.267, 7.4, 15.77], [0.671, 2.4, 7.576], [10.464, 3.241, 13.9], [3.73, 6.478, 6.426], [7.495, 7.1, 5.4], [4.822, 0.938, 9.658], [7.357, 3.101, 6.041], [5.549, 7.673, 14.225], [1.289, 1.754, 15.832], [7.449, 7.113, 22.438], [2.536, 0.173, 15.891], [8.662, 9.457, 15.054], [8.597, 1.863, 22.865], [6.704, 0.051, 17.278], [8.923, 3.614, 21.052], [5.085, 8.748, 19.113], [4.992, 5.75, 15.856], [3.346, 5.359, 22.863], [0.949, 3.61, 20.86], [0.91, 8.862, 22.818], [0.712, 0.146, 18.739], [8.061, 10.233, 13.263], [8.598, 8.861, 22.866], [5.705, 3.765, 18.735], [6.197, 3.615, 20.853], [4.804, 0.103, 18.309], [6.269, 1.428, 15.551], [10.269, 7.058, 18.493], [7.449, 3.613, 22.439], [3.352, 8.866, 22.862], [6.156, 8.864, 22.807], [4.788, 8.865, 21.332], [10.478, 8.881, 19.304], [10.04, 8.863, 21.343], [3.352, 1.863, 22.861], [6.524, 7.745, 16.732], [3.668, 3.613, 21.044], [2.653, 10.058, 11.62], [6.065, 3.091, 16.927], [3.15, 7.62, 13.375], [3.673, 7.114, 21.052], [6.989, 5.276, 18.218], [4.788, 1.865, 21.332], [7.452, 0.112, 22.439], [0.908, 1.864, 22.82], [10.04, 1.864, 21.344], [2.202, 3.612, 22.442], [8.184, 9.21, 16.921], [9.798, 10.382, 17.294], [8.921, 7.116, 21.047], [6.152, 5.364, 22.81], [2.202, 7.113, 22.443], [6.199, 7.112, 20.851], [0.951, 7.116, 20.858], [2.242, 5.824, 15.204], [3.672, 0.116, 21.045], [2.228, 4.098, 17.281], [4.444, 0.789, 16.458], [2.206, 0.112, 22.444], [8.166, 8.023, 18.658], [3.103, 5.971, 17.19], [0.038, 1.93, 19.164], [2.624, 10.486, 18.061], [4.9, 1.902, 19.185], [0.904, 5.367, 22.811], [1.253, 9.181, 15.461], [8.594, 5.366, 22.862], [4.786, 5.362, 21.334], [1.447, 3.792, 15.38], [6.156, 1.866, 22.806], [1.621, 6.94, 17.877], [10.133, 5.27, 19.218], [6.445, 7.167, 18.77], [4.481, 5.379, 18.864], [8.925, 0.113, 21.053], [0.95, 0.112, 20.863], [6.2, 0.112, 20.853], [1.429, 7.656, 14.267], [10.036, 5.366, 21.338], [8.302, 3.359, 13.986], [10.401, 4.698, 16.131], [9.314, 7.032, 12.101], [4.535, 9.256, 13.36], [3.952, 5.9, 13.955], [5.26, 9.342, 11.53], [6.061, 2.91, 14.074], [6.676, 4.804, 16.22], [3.892, 7.889, 16.471], [6.229, 10.486, 14.097], [6.452, 7.65, 11.422], [8.198, 1.746, 15.181], [9.908, 0.708, 15.501], [10.144, 6.506, 14.088], [3.365, 10.482, 14.201], [4.342, 1.739, 12.319], [0.798, 3.719, 18.838]]}, "structure_after_r2SCAN": {"cell_angstrom": [10.5, 10.5, 28.0], "elements": "O O O O Si O Si O O O O O Si O O Si Si Si O Si Si O O O Si O Si O O Si O O O Si O O O O O Si Si O O Si O O O O O Si Si O O O O O O Si Si O Si O O O Si Si O O Si O O Si O O Hf Hf O O O O O O O O O Hf Hf O Hf O Hf Hf Hf Hf O O Hf O Hf O O O O O O O O Hf Hf O Hf Hf Hf O O O Hf O O O O O O Hf O Hf O O O O O O Hf Hf O O O Hf O O O O Hf Hf Mg O Sc Sc Mg O O Mg O O Mg O Mg O O O Mg", "tags": "10110000110111101011100100001110110111110001000101110100000011100101001011211212112221121211122221221211121222221122222121121111121221211112221211111111111111111", "positions_angstrom": [[8.139, 8.514, 12.159], [8.443, 6.073, 7.676], [7.47, 5.964, 12.069], [4.282, 8.936, 9.047], [9.724, 2.888, 8.157], [2.887, 0.908, 7.861], [4.263, 3.494, 6.829], [10.034, 6.24, 5.666], [0.765, 9.262, 9.97], [8.042, 0.948, 11.685], [4.219, 4.968, 6.162], [9.472, 6.463, 10.218], [3.568, 1.77, 9.062], [5.204, 6.744, 10.257], [10.179, 0.466, 13.409], [7.697, 0.242, 5.687], [2.947, 1.157, 11.795], [8.454, 5.959, 6.042], [8.243, 3.455, 11.783], [0.359, 1.832, 12.888], [4.968, 3.07, 12.926], [3.634, 6.554, 8.024], [2.22, 6.694, 5.86], [10.409, 2.134, 11.383], [1.938, 1.7, 6.775], [7.77, 4.581, 5.452], [6.352, 8.117, 5.946], [4.83, 7.526, 5.802], [7.49, 4.759, 9.714], [5.192, 9.891, 9.975], [8.233, 4.892, 14.955], [3.028, 2.708, 6.073], [8.917, 8.821, 8.832], [8.867, 5.471, 9.109], [8.655, 2.882, 6.969], [8.939, 2.061, 9.348], [9.513, 6.878, 16.47], [5.674, 4.007, 11.757], [2.623, 1.889, 10.376], [8.853, 2.107, 10.951], [7.491, 9.409, 8.33], [9.236, 10.458, 5.243], [0.541, 7.594, 7.76], [1.783, 8.693, 11.093], [6.641, 9.567, 5.214], [3.904, 3.24, 8.421], [10.012, 4.357, 8.792], [6.769, 9.759, 9.685], [6.643, 8.289, 7.529], [3.992, 7.346, 9.426], [7.123, 4.601, 11.286], [2.658, 7.52, 10.413], [7.672, 0.173, 7.321], [0.802, 8.092, 12.291], [0.144, 10.117, 7.528], [0.609, 8.67, 5.359], [5.844, 3.1, 6.658], [0.024, 8.908, 8.608], [0.727, 7.261, 6.16], [7.322, 1.73, 5.134], [9.595, 5.67, 15.356], [1.958, 1.778, 12.911], [3.757, 3.888, 13.647], [1.306, 0.767, 5.603], [0.179, 10.134, 5.898], [5.378, 7.225, 15.653], [0.671, 2.4, 7.576], [10.496, 3.096, 13.859], [3.73, 6.478, 6.426], [7.495, 7.1, 5.4], [4.841, 0.928, 9.62], [7.357, 3.101, 6.041], [5.599, 7.469, 14.09], [1.393, 1.608, 15.75], [7.618, 6.883, 22.303], [2.645, 0.057, 15.804], [8.814, 9.24, 14.93], [8.766, 1.634, 22.731], [6.81, -0.167, 17.148], [9.092, 3.385, 20.918], [5.227, 8.526, 18.999], [5.08, 5.583, 15.766], [3.516, 5.13, 22.729], [1.118, 3.381, 20.725], [1.079, 8.633, 22.684], [0.834, -0.084, 18.614], [8.157, 10.159, 13.221], [8.768, 8.632, 22.731], [5.832, 3.552, 18.614], [6.367, 3.386, 20.719], [4.916, -0.119, 18.197], [6.364, 1.233, 15.478], [10.38, 6.832, 18.366], [7.619, 3.384, 22.305], [3.522, 8.637, 22.728], [6.326, 8.635, 22.672], [4.958, 8.636, 21.198], [10.62, 8.652, 19.175], [10.21, 8.634, 21.209], [3.521, 1.634, 22.727], [6.664, 7.534, 16.588], [3.838, 3.384, 20.91], [2.664, 10.028, 11.588], [6.224, 2.897, 16.819], [3.192, 7.553, 13.3], [3.842, 6.884, 20.918], [7.116, 5.069, 18.124], [4.958, 1.636, 21.198], [7.621, -0.118, 22.304], [1.077, 1.635, 22.686], [10.209, 1.635, 21.21], [2.371, 3.382, 22.308], [8.316, 9.009, 16.79], [9.892, 10.204, 17.198], [9.091, 6.887, 20.913], [6.321, 5.134, 22.675], [2.371, 6.884, 22.309], [6.368, 6.882, 20.717], [1.12, 6.886, 20.724], [2.344, 5.708, 15.082], [3.841, -0.114, 20.911], [2.391, 3.919, 17.111], [4.557, 0.63, 16.375], [2.376, -0.117, 22.31], [8.296, 7.818, 18.534], [3.219, 5.803, 17.061], [0.18, 1.704, 19.048], [2.747, 10.288, 17.957], [5.05, 1.678, 19.062], [1.074, 5.138, 22.676], [1.35, 9.073, 15.389], [8.764, 5.136, 22.728], [4.955, 5.133, 21.2], [1.61, 3.641, 15.212], [6.325, 1.636, 22.672], [1.724, 6.764, 17.727], [10.287, 5.04, 19.088], [6.584, 6.965, 18.634], [4.596, 5.157, 18.734], [9.094, -0.116, 20.919], [1.12, -0.117, 20.729], [6.369, -0.117, 20.718], [1.49, 7.538, 14.201], [10.205, 5.137, 21.204], [8.365, 3.174, 13.909], [10.571, 4.547, 16.017], [9.349, 6.98, 12.077], [4.6, 9.148, 13.315], [4.033, 5.821, 13.806], [5.266, 9.306, 11.49], [6.156, 2.769, 14.028], [6.764, 4.635, 16.113], [4.026, 7.765, 16.361], [6.302, 10.296, 14.041], [6.5, 7.624, 11.364], [8.297, 1.471, 15.006], [10.065, 0.496, 15.394], [10.234, 6.34, 13.987], [3.46, 10.443, 14.105], [4.426, 1.671, 12.267], [0.936, 3.488, 18.678]]}, "run_times": ["melt and quench of 2 cells with the learned potential PET-MAD, 64 runs (161 atoms): 1,972 to 5,791 s each on 4 vCPUs (AMD EPYC, Intel Xeon).", "r²SCAN relaxation, 128 runs (161 atoms): 85 to 767 s each on 16 vCPUs (AMD EPYC, Intel Xeon).", "HSE06 single point, 4 runs (161 atoms): 411 to 1,130 s each on 16 vCPUs (AMD EPYC, Intel Xeon)."]}